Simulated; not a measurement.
{"formula": "YMgAl", "space_group": "P6_3/mmc", "property": "plasma frequency and Fermi velocity", "method": {"name": "r²SCAN", "program": "The DFT code and BoltzTraP2 26.3.1", "known_error": "In our tests on 28 metals, its plasma frequencies missed the measured ones by 13% in the median and were mostly too high, most of all in the magnets Fe and FeSn, at 1.7 and 2.6 times the measured."}, "notes": ["BoltzTraP2 interpolated the bands from 126 irreducible k-points. The sums over the Fermi surface are at 300 K, without spin–orbit coupling. The plasma frequency is Drude's, unscreened. All electrons are taken to have one mean free path λ, which isn't calculated. Correlations that make electrons heavier are left out."], "structure": {"cell": {"a": 5.072, "c": 6.176}, "sites": [["Y", "2c", "1/3", "2/3", 0.25], ["Mg", "2a", 0, 0, 0], ["Al", "2d", "1/3", "2/3", 0.75]], "relaxed_in": "r²SCAN", "starting_structure": "a calculated one from the Alexandria database"}, "values": {"plasma_frequency_eV": 3.01, "rms_fermi_velocity_1e5_m_per_s": 5.54, "resistivity_times_mean_free_path_1e-16_ohm_m2": 34.6, "lowest_plasma_frequency_eV": 2.85, "highest_plasma_frequency_eV": 3.31, "resistivity_times_mean_free_path_along_best_axis_1e-16_ohm_m2": 30.5, "resistivity_times_mean_free_path_along_worst_axis_1e-16_ohm_m2": 37.1}, "ground_state": {"method": "r²SCAN", "program": "dft", "energy_above_hull_meV_per_atom": 45, "magnetic_order": "none"}, "notes_on_the_results": {"notes": ["The plasma frequency is 2.85 eV in the ab plane and 3.31 along c, with a root mean square of 3.01. On their own k-mesh, these sums have 0.26 states per eV and atom at the Fermi level.", "The resistivity times λ is 37.1 × 10⁻¹⁶ Ω m² in the ab plane and 30.5 along c, with a harmonic mean of 34.6.", "The remaining notes are on the crystal's structure and ground state.", "The crystal lies 45 meV per atom above another structure of this formula, one from the Materials Project in space group P-62m."]}, "run_times": {"this_property": ["r²SCAN single point with band energies, 2 runs (6 atoms, 448 k-points): 11 s (bands at 60 k-points) and 12 s (bands at 126 k-points) on 4 vCPUs (Intel Xeon).", "r²SCAN single point with band energies (6 atoms, 448 k-points, bands at 320 k-points): 5 s on 16 vCPUs (AMD EPYC).", "BoltzTraP2, band interpolation and Boltzmann transport, 2 runs (6 atoms, 3 bands): 5 s (126 irreducible k-points) and 6 s (60 irreducible k-points) on 4 vCPUs (AMD EPYC).", "Together these used 3.6 vCPU-minutes."]}}